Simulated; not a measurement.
{"formula": "Sb2S3", "space_group": "P2_1/m", "property": "effective masses", "method": {"name": "r²SCAN+rVV10 without spin–orbit coupling or phonons, as the bare bands' conductivity masses, averaged over each edge's carriers at 300 K", "program": "The DFT code and BoltzTraP2 26.3.1", "known_error": "In our tests against HSE06 with spin–orbit coupling, r²SCAN's mean masses were 8% off for the electrons of 12 semiconductors and 13% off for the holes of nine, which were mostly too light."}, "notes": ["A carrier's mass is the harmonic mean over directions.", "The distance to the next band is the least at one k-point, among the states within 0.1 eV of the edge.", "Spin–orbit coupling on its heavy atoms can change the masses markedly.", "Coordinates of k are in the reciprocal axes of the conventional cell.", "The remaining notes are on the crystal's structure and ground state.", "Without spin–orbit coupling, a narrow gap in r²SCAN+rVV10 of a compound of Sb, Te, Hg or Tl can be too wide as well as too narrow."], "caution": "The crystal's structure or ground state is in some doubt; see the notes after the results.", "values": {"electron_mass_mₑ": 0.34, "electron_masses_by_direction_mₑ": {"at 21° from a": 0.32, "along b": 0.33, "at 21° from the normal to the ab plane": 0.39}, "electron_mass_within_layers_mₑ": 0.33, "electron_density_of_states_mass_mₑ": 0.54, "effective_density_of_conduction_states_at_300_K_per_cm3": 9.9e+18, "conduction_bottom_at": "near k = (0.5, 0.25, −0.5)", "distance_to_the_next_conduction_band_eV": 0.46, "hole_mass_mₑ": 0.41, "hole_masses_by_direction_mₑ": {"along b": 0.17, "at 13° from a": 0.77, "at 13° from the normal to the ab plane": 3.2}, "hole_mass_within_layers_mₑ": 0.3, "hole_density_of_states_mass_mₑ": 1.2, "effective_density_of_valence_states_at_300_K_per_cm3": 3.2e+19, "valence_top_at": "near k = (0.16, 0, 0.09)", "distance_to_the_next_valence_band_eV": 0.13}, "structure": {"cell": {"a": 7.884, "b": 3.828, "c": 8.368, "beta": 93.94}, "sites": [["Sb", "2e", 0.0416, 0.25, 0.199], ["Sb", "2e", 0.597, 0.25, 0.3232], ["S", "2e", 0.1519, 0.25, 0.6528], ["S", "2e", 0.6405, 0.25, 0.6173], ["S", "2e", 0.8145, 0.25, 0.975]], "relaxed_in": "r²SCAN+rVV10", "starting_structure": "a calculated one from the Alexandria database"}, "ground_state": {"method": "r²SCAN+rVV10", "program": "dft", "energy_above_hull_meV_per_atom": 56, "magnetic_order": "none"}, "notes_on_the_results": {"notes": ["The remaining notes are on the crystal's structure and ground state.", "The crystal lies 56 meV per atom above another structure of this formula, one from the Materials Project in space group Pnma, whose strongest bonds, judged by their lengths, form chains."]}, "run_times": {"this_property": ["r²SCAN+rVV10 single point with band energies, 6 runs (10 atoms, 36 k-points): from 7 s (bands at 64 k-points) to 10 s (bands at 320 k-points) on 16 vCPUs (AMD EPYC), summing to 54 s.", "r²SCAN+rVV10 single point with band energies (10 atoms, 36 k-points, bands at 1 k-point): 5 s on 4 vCPUs (AMD EPYC).", "BoltzTraP2, band interpolation and Boltzmann transport (10 atoms, 5 bands, 647 irreducible k-points): 27 s on 4 vCPUs (Intel Xeon).", "Together these used 17 vCPU-minutes."]}}